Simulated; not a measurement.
{"material": "amorphous SiO₂/largely crystalline HfO₂ with an oxide layer of 50% Tm and 50% Y", "family": "dipole layers between amorphous silica and largely crystalline hafnia", "design": {"dopant": "Y", "codopant": "Tm", "share": 50}, "added_cations_1e14_per_cm2": {"Tm": 3.63, "Y": 3.63}, "method": "Learned potentials made this structure. NEP89 quenched the two films, and PET-MAD relaxed them, and then, with every mass set to 25 u, melted the middle of the stack at 5000 K, held it at 3200 K for 4.5 ps, cooled it to 1400 K in 9 ps and then to 100 K, and relaxed it. r²SCAN in our DFT code at 500 eV (PAW, Γ point, dipole correction) then relaxed it for up to 12 steps, towards 0.12 eV/Å. Atoms tagged 0 stayed where the potentials put them, and those tagged 2 moved as one body. The undoped stacks' and crystalline oxides' values were calculated beforehand in our DFT code, with the same PAW files. A threshold shift is the vacuum step of a blank, which is the same stack with a layer of HfO₂, less this stack's. The learned potential is poor for open 4f shells, so it melted Lu in place of Tm, and only the DFT relaxation tells the two apart. There Tm is trivalent, with its 4f electrons held in the core, so their levels are left out of the gap.", "check_against_measurements": "This method missed its check: for six elements, differences between mean shifts were 0.32 V off, where 0.25 was allowed and predicting no change gives 0.44. That supports a large change's direction, and not its size. The other quantities are unchecked. No measured shift was compared for Tm. Measured with Y alone, in other stacks: −0.14 V for 0.1 nm of its oxide, and −0.22 V for 0.7 nm (Zheng et al., IEEE Transactions on Electron Devices, 2022).", "limits": "There is no silicon channel, gate metal or fixed charge, and the layer was put at the interface by hand. The potentials have no explicit long-range electrostatics. PET-MAD's energies favour large dipoles more than r²SCAN's do, so it probably exaggerates differences between layers. The slab's free faces can set its gap. The melt's height is fixed by an assumed volume for each oxide, which the added thickness mostly repeats.", "note": "This is one small glass. Its step scatters from glass to glass by 0.6 to 1.2 V, depending on the layer, so only the mean of many is a prediction. A state's shares are as our DFT code divides it among the atoms, and another division would give other shares.", "caution": "Some of these results are doubtful; see the notes after them.", "zero_of_the_shifts": "The blank only adds HfO₂ to HfO₂, which should shift nothing, yet its vacuum step lies 0.26 ± 0.05 V from that of the stack with no layer, for an unknown cause. So the zero of these shifts is unsure by about that much, and those from the blank were mostly more negative than the measured ones.", "threshold_shift_of_all_cells_V": {"mean": -0.305, "standard_error": 0.077, "cells": 127, "mean_from_the_stack_with_no_layer": -0.043}, "r2SCAN": {"vacuum_step_hafnia_less_silica_eV": 0.311, "slab_gap_eV": 3.686, "highest_filled_state_shares": {"O": 0.95, "Si": 0.0, "Hf": 0.05, "Tm": 0.0, "Y": 0.0}, "lowest_empty_state_shares": {"O": 0.68, "Si": 0.18, "Hf": 0.04, "Tm": 0.04, "Y": 0.06}, "threshold_shift_V": -2.166, "largest_force_left_eV_per_angstrom": 0.095, "dopants": {"Tm": {"effective_coordination_number": 5.21, "oxygen_bond_angstrom": 2.215, "share_of_its_oxygens_on_Si": 0.5, "share_of_its_oxygens_on_Hf": 0.68}, "Y": {"effective_coordination_number": 4.98, "oxygen_bond_angstrom": 2.237, "share_of_its_oxygens_on_Si": 0.44, "share_of_its_oxygens_on_Hf": 0.61}}, "Si_O_Si_bridges": 41, "oxygens_on_one_Si": 14, "O_O_bonds": 0}, "structure_from_the_learned_potentials": {"cell_angstrom": [10.5, 10.5, 29.0], "elements": "O O O O O O O O O O Si O O Si O Si O Si Si Si O O Si O Si Si O O O O O O O O O Si Si Si Si O O O O Si Si Si Si O O O O O O Si O Si Si Si O Si Si O O O Si O O O O O O O Hf O O Hf O O O Hf Hf O Hf O Hf Hf Hf Hf O Hf O O Hf O O O Hf Hf Hf O O O O O O O O O O O O Hf Hf O Hf Hf O O O Hf O O Hf O O O O O Hf O O O O O O Hf O O Hf O O O O Hf O Tm Tm Tm O O O O O O Y O Y O O Y Y O O Tm", "tags": "00000010100110011001011100111000000101111111001101010010101110101011111111121122221111221121212211222221111222121122121111112121212212212211222211111111111111111111", "positions_angstrom": [[5.554, 1.892, 6.172], [6.562, 4.452, 5.664], [10.26, 9.547, 7.61], [0.335, 1.472, 8.728], [4.855, 10.169, 7.537], [3.696, 0.195, 5.196], [8.209, 4.916, 12.024], [0.95, 10.071, 5.283], [1.642, 8.442, 12.158], [6.982, 8.707, 7.638], [5.445, 3.518, 6.467], [2.752, 5.998, 14.92], [4.426, 0.926, 11.508], [2.313, 3.588, 6.1], [0.058, 5.784, 7.875], [4.713, 6.52, 9.681], [2.78, 9.053, 14.495], [0.138, 5.9, 6.261], [1.889, 1.726, 8.332], [5.875, 7.651, 12.243], [4.656, 7.613, 8.442], [1.476, 7.297, 9.698], [3.079, 9.347, 16.065], [7.682, 3.711, 9.842], [2.177, 0.62, 5.656], [10.296, 10.442, 8.938], [8.944, 2.236, 11.554], [5.248, 9.184, 12.432], [9.604, 10.296, 12.564], [8.821, 9.131, 5.579], [3.919, 3.954, 6.009], [5.776, 3.847, 8.056], [0.394, 7.495, 5.911], [2.238, 0.575, 7.265], [6.264, 9.827, 5.396], [4.69, 9.869, 11.013], [7.304, 8.705, 6.024], [3.042, 1.766, 11.022], [0.388, 6.094, 9.456], [5.451, 6.827, 13.556], [8.969, 0.097, 9.884], [6.144, 5.788, 9.786], [3.319, 9.26, 10.412], [2.516, 4.777, 10.872], [7.601, 5.665, 6.107], [6.919, 4.729, 8.86], [8.679, 0.577, 11.452], [4.716, 7.179, 11.18], [7.612, 5.646, 7.729], [3.504, 5.473, 9.767], [9.173, 5.46, 5.66], [7.152, 0.391, 11.861], [2.057, 3.175, 7.648], [10.387, 9.056, 6.067], [0.85, 9.75, 9.931], [5.102, 0.3, 6.053], [9.465, 6.07, 14.707], [5.566, 8.991, 8.402], [1.063, 4.757, 10.125], [1.793, 8.654, 10.571], [7.853, 3.416, 11.448], [7.103, 7.134, 5.57], [0.024, 10.497, 15.301], [1.957, 2.213, 5.234], [8.742, 6.428, 11.789], [1.336, 4.87, 5.75], [2.332, 5.431, 12.349], [7.427, 7.454, 11.826], [1.822, 1.143, 11.754], [9.56, 6.495, 10.383], [3.026, 1.569, 9.439], [5.805, 9.556, 9.894], [2.042, 4.118, 14.182], [2.943, 9.605, 19.293], [8.625, 6.767, 20.087], [1.418, 7.268, 22.271], [4.808, 6.442, 19.77], [7.224, 0.484, 14.717], [8.418, 5.902, 23.747], [10.168, 4.602, 23.376], [4.92, 2.018, 22.274], [4.92, 5.899, 23.744], [10.48, 5.801, 19.668], [6.707, 7.819, 18.654], [0.961, 1.539, 16.215], [4.243, 3.174, 16.267], [6.666, 9.851, 23.373], [6.671, 4.606, 23.374], [4.657, 9.186, 16.518], [6.221, 0.234, 16.556], [6.666, 8.379, 21.982], [3.622, 2.587, 18.152], [1.417, 2.017, 22.276], [7.912, 5.773, 17.771], [1.417, 8.708, 23.796], [8.416, 0.649, 23.751], [8.526, 7.804, 17.674], [10.181, 2.08, 19.186], [10.166, 9.853, 23.374], [3.169, 3.128, 21.99], [10.168, 3.129, 21.988], [8.415, 8.708, 23.794], [4.921, 3.459, 23.801], [1.051, 0.686, 18.304], [1.23, 7.474, 20.142], [1.262, 2.194, 14.25], [5.59, 0.102, 18.63], [4.914, 0.649, 23.746], [10.168, 8.378, 21.984], [3.168, 8.38, 21.984], [6.062, 3.962, 15.953], [8.417, 7.267, 22.269], [3.81, 4.573, 19.246], [4.021, 3.691, 14.212], [4.917, 7.267, 22.27], [3.169, 4.602, 23.376], [1.474, 2.206, 20.192], [1.419, 5.898, 23.745], [0.104, 6.838, 17.902], [6.822, 5.934, 19.519], [3.966, 5.108, 17.405], [9.883, 2.384, 17.157], [1.068, 8.787, 18.656], [2.124, 3.567, 16.17], [8.419, 3.46, 23.801], [2.607, 0.361, 16.321], [10.165, 5.85, 21.789], [9.758, 4.03, 19.14], [8.418, 2.016, 22.276], [4.946, 1.416, 15.464], [1.417, 3.456, 23.804], [3.16, 0.601, 21.79], [1.907, 5.048, 19.056], [3.168, 5.852, 21.79], [10.164, 0.6, 21.791], [2.983, 1.095, 19.451], [4.918, 8.707, 23.797], [6.665, 0.601, 21.79], [6.485, 1.845, 19.401], [8.385, 1.785, 20.065], [1.415, 0.648, 23.748], [6.67, 5.851, 21.786], [6.671, 3.13, 21.987], [3.166, 9.854, 23.374], [8.223, 5.026, 14.86], [3.114, 7.257, 13.368], [1.872, 5.802, 16.866], [5.905, 1.244, 13.32], [6.58, 3.125, 12.459], [2.306, 8.206, 17.035], [3.184, 3.351, 11.278], [7.614, 9.247, 16.55], [6.213, 3.975, 19.14], [4.675, 2.071, 20.256], [6.154, 4.746, 14.015], [7.053, 1.862, 17.476], [8.047, 3.84, 16.93], [9.187, 7.413, 15.596], [9.547, 6.757, 13.16], [8.759, 9.498, 14.654], [1.186, 10.49, 13.357], [9.662, 9.192, 18.529], [0.322, 5.25, 15.039], [4.752, 8.565, 18.628]]}, "structure_after_r2SCAN": {"cell_angstrom": [10.5, 10.5, 29.0], "elements": "O O O O O O O O O O Si O O Si O Si O Si Si Si O O Si O Si Si O O O O O O O O O Si Si Si Si O O O O Si Si Si Si O O O O O O Si O Si Si Si O Si Si O O O Si O O O O O O O Hf O O Hf O O O Hf Hf O Hf O Hf Hf Hf Hf O Hf O O Hf O O O Hf Hf Hf O O O O O O O O O O O O Hf Hf O Hf Hf O O O Hf O O Hf O O O O O Hf O O O O O O Hf O O Hf O O O O Hf O Tm Tm Tm O O O O O O Y O Y O O Y Y O O Tm", "tags": "00000010100110011001011100111000000101111111001101010010101110101011111111121122221111221121212211222221111222121122121111112121212212212211222211111111111111111111", "positions_angstrom": [[5.554, 1.892, 6.172], [6.562, 4.452, 5.664], [10.26, 9.547, 7.61], [0.335, 1.472, 8.728], [4.855, 10.169, 7.537], [3.696, 0.195, 5.196], [8.345, 4.983, 11.959], [0.95, 10.071, 5.283], [1.708, 8.49, 12.125], [6.982, 8.707, 7.638], [5.445, 3.518, 6.467], [2.964, 6.109, 14.834], [4.484, 0.991, 11.451], [2.313, 3.588, 6.1], [0.058, 5.784, 7.875], [4.74, 6.535, 9.689], [2.996, 9.158, 14.379], [0.138, 5.9, 6.261], [1.889, 1.726, 8.332], [5.982, 7.734, 12.193], [4.656, 7.613, 8.442], [1.555, 7.331, 9.651], [3.314, 9.506, 15.935], [7.729, 3.729, 9.811], [2.177, 0.62, 5.656], [10.296, 10.442, 8.938], [9.057, 2.299, 11.504], [5.319, 9.249, 12.382], [9.705, 10.383, 12.522], [8.821, 9.131, 5.579], [3.919, 3.954, 6.009], [5.776, 3.847, 8.056], [0.394, 7.495, 5.911], [2.238, 0.575, 7.265], [6.264, 9.827, 5.396], [4.74, 9.929, 10.982], [7.304, 8.705, 6.024], [3.084, 1.798, 10.974], [0.444, 6.144, 9.431], [5.605, 6.941, 13.527], [8.979, 0.109, 9.874], [6.161, 5.791, 9.788], [3.374, 9.311, 10.377], [2.544, 4.809, 10.841], [7.601, 5.665, 6.107], [6.919, 4.729, 8.86], [8.746, 0.644, 11.437], [4.779, 7.213, 11.178], [7.612, 5.646, 7.729], [3.543, 5.484, 9.742], [9.173, 5.46, 5.66], [7.212, 0.502, 11.832], [2.057, 3.175, 7.648], [10.387, 9.056, 6.067], [0.886, 9.76, 9.888], [5.102, 0.3, 6.053], [9.634, 6.248, 14.645], [5.566, 8.991, 8.402], [1.09, 4.796, 10.102], [1.845, 8.693, 10.543], [7.963, 3.477, 11.415], [7.103, 7.134, 5.57], [0.136, 10.7, 15.24], [1.957, 2.213, 5.234], [8.838, 6.511, 11.73], [1.336, 4.87, 5.75], [2.4, 5.515, 12.286], [7.51, 7.52, 11.719], [1.872, 1.135, 11.672], [9.625, 6.594, 10.314], [3.072, 1.604, 9.391], [5.852, 9.579, 9.87], [2.201, 4.237, 14.112], [3.175, 9.849, 19.176], [8.898, 7.051, 19.936], [1.696, 7.596, 22.15], [5.04, 6.628, 19.594], [7.342, 0.626, 14.631], [8.696, 6.23, 23.626], [10.446, 4.931, 23.255], [5.198, 2.347, 22.153], [5.198, 6.227, 23.622], [10.754, 6.074, 19.573], [6.934, 8.068, 18.595], [1.128, 1.723, 16.145], [4.425, 3.369, 16.179], [6.944, 10.18, 23.252], [6.949, 4.934, 23.253], [4.891, 9.398, 16.39], [6.435, 0.449, 16.505], [6.945, 8.707, 21.86], [3.863, 2.765, 18.032], [1.695, 2.345, 22.154], [8.151, 6.032, 17.673], [1.695, 9.036, 23.675], [8.694, 0.978, 23.63], [8.771, 8.059, 17.647], [10.457, 2.346, 19.107], [10.444, 10.181, 23.253], [3.447, 3.456, 21.869], [10.446, 3.457, 21.867], [8.693, 9.036, 23.672], [5.2, 3.787, 23.68], [1.324, 0.949, 18.198], [1.499, 7.756, 20.03], [1.429, 2.344, 14.141], [5.775, 0.316, 18.565], [5.193, 0.978, 23.625], [10.446, 8.707, 21.863], [3.446, 8.708, 21.863], [6.261, 4.125, 15.884], [8.696, 7.595, 22.148], [4.062, 4.785, 19.14], [4.196, 3.823, 14.11], [5.195, 7.595, 22.148], [3.447, 4.931, 23.255], [1.77, 2.499, 20.073], [1.697, 6.226, 23.623], [0.356, 7.102, 17.798], [7.074, 6.175, 19.416], [4.172, 5.278, 17.28], [10.078, 2.59, 17.088], [1.326, 9.035, 18.536], [2.285, 3.723, 16.097], [8.697, 3.788, 23.68], [2.751, 0.495, 16.111], [10.443, 6.178, 21.668], [10.068, 4.299, 19.016], [8.696, 2.344, 22.155], [5.119, 1.595, 15.418], [1.696, 3.785, 23.683], [3.439, 0.929, 21.668], [2.178, 5.324, 18.978], [3.446, 6.18, 21.669], [10.442, 0.929, 21.67], [3.261, 1.33, 19.386], [5.196, 9.035, 23.676], [6.943, 0.929, 21.669], [6.737, 2.053, 19.318], [8.647, 2.11, 19.955], [1.693, 0.976, 23.627], [6.948, 6.179, 21.665], [6.949, 3.458, 21.866], [3.445, 10.182, 23.253], [8.412, 5.191, 14.813], [3.272, 7.348, 13.272], [2.079, 5.99, 16.77], [5.947, 1.372, 13.304], [6.695, 3.22, 12.422], [2.599, 8.372, 16.944], [3.192, 3.38, 11.256], [7.851, 9.496, 16.533], [6.519, 4.206, 19.003], [4.931, 2.409, 20.134], [6.349, 4.88, 13.962], [7.281, 2.053, 17.396], [8.245, 4.06, 16.907], [9.365, 7.604, 15.511], [9.657, 6.873, 13.073], [8.888, 9.666, 14.6], [1.314, 10.571, 13.358], [9.926, 9.459, 18.465], [0.511, 5.462, 14.971], [4.944, 8.741, 18.5]]}, "notes_on_the_results": {"known_limit": "Where our DFT code holds a lanthanide's 4f shell in the core, it uses pslibrary's PAW files with an added f projector. That projector was set by agreement with VASP, so a repeat in VASP isn't wholly independent. "}, "run_times": ["melt and quench of 2 cells with the learned potential PET-MAD, 64 runs (164 atoms): 2,358 to 5,002 s each on 4 vCPUs (AMD EPYC, Intel Xeon).", "r²SCAN relaxation in our DFT code, 128 runs (164 atoms): 153 to 1,364 s each on 16 vCPUs (AMD EPYC, Intel Xeon).", "HSE06 single point in our DFT code, 4 runs (164 atoms): 832 to 1,126 s each on 16 vCPUs (AMD EPYC, Intel Xeon)."]}